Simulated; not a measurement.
{"formula": "Sc6Pd5Sb", "space_group": "Cmmm", "property": "Bader charges", "method": {"name": "r²SCAN, with Bader's analysis of the density", "program": "our DFT code", "known_error": "In our tests on over 100 crystals, our DFT code's and VASP's mean charges of an element differed by 0.01 e in the median, and by about 0.3 e at most, in perchlorates, where our DFT code's match a calculation with all the electrons."}, "notes": ["Sites are numbered by element in the order of the structure's list, and are given only where an element's atoms differ by 0.05 e or more.", "A Bader charge is not an oxidation state: in a salt it's usually smaller, and in an alloy it also counts how the atoms share the space.", "Our own script averages the atoms' charges, and gives any maximum of the density on a bond between two like atoms of a non-metal or metalloid to those atoms.", "Electrons between the atoms, as in an electride, count as an atom's unless the density has a maximum there.", "The values leave out spin–orbit coupling."], "values": {"mean_charges_e": {"Sc": 1.58, "Pd": -1.59, "Sb": -1.48}, "charges_of_unlike_sites_e": {"Pd1": -1.52, "Pd2": -1.73, "Pd3": -1.5}, "mean_basin_volumes_Å3": {"Sc": 11.2, "Pd": 25.4, "Sb": 30.6}}, "structure": {"cell": {"a": 4.718, "b": 14.282, "c": 6.666}, "sites": [["Sc", "4k", 0, 0, 0.238], ["Sc", "8n", 0, 0.3278, 0.2428], ["Pd", "2b", 0.5, 0, 0], ["Pd", "4i", 0, 0.1613, 0], ["Pd", "4j", 0, 0.1736, 0.5], ["Sb", "2c", 0.5, 0, 0.5]], "relaxed_in": "r²SCAN", "starting_structure": "a calculated one from the Alexandria database"}, "ground_state": {"method": "r²SCAN", "program": "our DFT code", "energy_above_hull_meV_per_atom": 57, "magnetic_order": "none"}, "run_times": {"this_property": ["Our DFT code, r²SCAN single point with Bader charges (12 atoms, 384 k-points): 37 s on 4 vCPUs (Intel Xeon)."]}}